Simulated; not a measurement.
{"formula": "LiYZnP2", "space_group": "P3m1", "property": "band gap", "method": {"name": "HSE06, without phonons or spin–orbit coupling, but for the values that name the coupling", "program": "dft", "known_error": "In our tests on 150 semiconductors to which it gave 1 to 4 eV, HSE06 missed the measured gap by 0.3 eV on average, and was up to about 1 eV too narrow in ionic ones."}, "structure": {"cell": {"a": 4.027, "c": 6.579}, "sites": [["Li", "1a", 0, 0, 0], ["Y", "1b", "1/3", "2/3", 0.3602], ["Zn", "1c", "2/3", "1/3", 0.7536], ["P", "1a", 0, 0, 0.6219], ["P", "1c", "2/3", "1/3", 0.1213]], "relaxed_in": "r²SCAN", "starting_structure": "a calculated one, made by putting other elements into a structure from the Materials Project or the Crystallography Open Database and relaxing it with the learned potential PET-OMat"}, "values": {"band_gap_eV": 1.07, "gap_type": "indirect", "valence_top_at": "Γ", "conduction_bottom_at": "L", "least_direct_gap_eV": 2.17, "least_direct_gap_at": "L", "band_gap_with_spin_orbit_eV": 1.04}, "ground_state": {"method": "r²SCAN", "program": "dft", "energy_above_hull_meV_per_atom": 31, "band_gap_eV": 0.76, "magnetic_order": "none"}, "notes_on_the_results": {"notes": ["The gap with spin–orbit coupling is HSE06's, less the 0.03 eV that the coupling takes from the gap in r²SCAN on this structure."]}, "run_times": {"this_property": ["HSE06 single point with band energies (5 atoms, 196 k-points, bands at 2 k-points): 20 s on 16 vCPUs (Intel Xeon).", "r²SCAN+SOC single point with band energies (5 atoms, 196 k-points, with a search for the band edges over many further k-points): 9 s on 16 vCPUs (Intel Xeon).", "Together these used 7.7 vCPU-minutes.", "Of these, the runs added for a study of the band edges with spin–orbit coupling (methods run: r²SCAN+SOC) used 2.4 vCPU-minutes.", "A calculation may also rest on runs that weren't added for it."]}}